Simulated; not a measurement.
{"formula": "Mg7Si4O14(OH)2", "space_group": "C2", "property": "the elastic constants, and the bulk, shear and Young's moduli", "method": {"name": "small strains, starting from the crystal as relaxed in revTPSS", "program": "VASP 6.6.1", "run_in": "revTPSS", "as_run": ["VASP strained the relaxed crystal, in revTPSS."], "by_quantity": ["elastic constant C₁₁, elastic constant C₁₂, elastic constant C₁₃, elastic constant C₃₃, elastic constant C₄₄, elastic constant C₆₆: revTPSS; in the model cell's axes, which needn't be the real crystal's"], "in_general": "The cell is strained slightly along each independent direction, its atoms are relaxed, and the elastic constants are read from the stresses, in the ground state's own method and magnetic order. The moduli are Hill's means for a dense polycrystal at 0 K. They say how a perfect crystal gives at first, and nothing of when it yields or breaks. Our DFT code, VASP or ABINIT gives the forces and stresses, and our own scripts fit the constants to them. Outside our DFT code they also relax the atoms, and they correct VASP's stress for its cutoff.", "caveats": ["Real hydrous wadsleyite has its Mg vacancies mostly on one site, at random, with H on the O beside them. This is an ordered model of it."]}, "notes": ["VASP strained the relaxed crystal, in revTPSS."], "values": {"bulk_modulus_in_GPa": 140, "shear_modulus_in_GPa": 90, "Young's_modulus_in_GPa": 222}, "structure": {"cell": {"a": 10.244, "b": 11.645, "c": 5.691, "beta": 126.48}, "sites": [["Mg", "2a", 0, 0, 0], ["Mg", "2a", 0, 0.2681, 0], ["Mg", "2b", 0, -0.0084, 0.5], ["Mg", "4c", 0.2206, 0.6338, 0.9792], ["Mg", "4c", 0.2279, 0.3779, -0.0512], ["H", "4c", 0.0685, 0.1683, 0.4134], ["Si", "4c", 0.1373, 0.5047, 0.3814], ["Si", "4c", 0.134, 0.7609, 0.3884], ["O", "4c", 0.0107, 0.3994, 0.2521], ["O", "4c", 0.0034, 0.8686, 0.2517], ["O", "4c", 0.0182, 0.1285, 0.7678], ["O", "4c", 0.0341, 0.6323, 0.2863], ["O", "4c", 0.2493, 0.5066, 0.259], ["O", "4c", 0.2516, 0.509, 0.7441], ["O", "4c", 0.2422, 0.7537, 0.2652], ["O", "4c", 0.2476, 0.7594, 0.7501]], "relaxed_in": "revTPSS", "starting_structure": "a guess, made by putting two H in place of one Mg in eight in wadsleyite from the Crystallography Open Database"}, "notes_on_the_results": {"notes": ["Elastic constants in GPa (atoms relaxed under strains of about 1%, x along a and y in the plane of a and b): C₁₁ = 252, C₁₂ = 66.2, C₁₃ = 88.0, C₂₂ = 284, C₂₃ = 73.8, C₃₃ = 274, C₄₄ = 87.5, C₅₅ = 91.3, C₆₆ = 81.6, C₁₅ = −19.4, C₂₅ = 11.6, C₃₅ = −12.1, C₄₆ = 1.5.", "A polycrystal, by Hill's mean: bulk modulus 140 GPa, shear modulus 90.0 GPa, Young's modulus 222 GPa, Poisson's ratio 0.24."]}, "run_times": {"this_calculation": ["The learned potential PET-OMat, finite-difference Hessian to precondition DFT's relaxation, 9 runs (29 atoms): 12 to 26 s each on 4 vCPUs (Intel Xeon), summing to 2.9 min.", "VASP, revTPSS relaxation in a fixed cell for the elastic constants, 9 runs (29 atoms, 72 k-points): from 5.2 min to 11 min (both of those: 3 steps) on 16 vCPUs, summing to 73 min.", "Together these used 20 vCPU-hours."]}}